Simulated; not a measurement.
{"formula": "KCaCoCl5", "space_group": "C2/c", "property": "magnetic ground state among collinear orders", "method": {"name": "r²SCAN+U+rVV10 (U = 2.3 eV on Co)", "program": "dft", "known_error": "On oxides and halides with a U in our tests, it told rightly whether a magnet has a net moment or is an antiferromagnet in 158 of 184, missed measured ordered moments by 0.3 μB on average, and gave an order to 10 of 11 that really have none. Its competing phases and elements may have used any of our builds. Put on one zero, their energies agreed within 0.13 meV per atom in nine of ten, but about one magnetic run in fifty ended in another state."}, "notes": ["The moments are spins alone, and a site's is that within a sphere whose radius is about 0.4 of its atom's shortest bond.", "A label such as Cl2 counts that element's sites, in the structure's order.", "In our tests on five chlorides and bromides, the gap in r²SCAN with a U was up to 1.5 eV too narrow."], "caution": "Some of these results are doubtful; see the notes after them.", "values": {"magnetic_order": "antiferromagnetic", "kind_of_order_is_decided_in_this_method": false, "net_moment_μB_per_formula_unit": 0.0, "site_moments_μB": {"Co": [2.6, -2.6], "Cl2": [0.04, -0.04], "Cl3": [0.04, -0.04]}, "list_of_orders": [{"order": "the ground state's order (spins opposed in none of the Co–Co pairs at 5.30 Å and all at 6.41 Å)", "energy_meV_per_magnetic_atom": -0.3}, {"order": "spins opposed in all of the Co–Co pairs at 5.30 Å and none at 6.41 Å", "energy_meV_per_magnetic_atom": -0.3}, {"order": "spins opposed in half of the Co–Co pairs at 5.30 Å and half at 6.41 Å", "energy_meV_per_magnetic_atom": -0.3}, {"order": "spins opposed in half of the Co–Co pairs at 5.30 Å and none at 6.41 Å", "energy_meV_per_magnetic_atom": -0.2}, {"order": "parallel spins", "energy_meV_per_magnetic_atom": 0}]}, "structure": {"cell": {"a": 8.725, "b": 11.749, "c": 9.507, "beta": 112.68}, "sites": [["K", "4e", 0, 0.3503, 0.25], ["Ca", "4a", 0, 0, 0], ["Co", "4e", 0, 0.6828, 0.25], ["Cl", "4e", 0, 0.0934, 0.25], ["Cl", "8f", 0.1249, 0.2085, 0.6267], ["Cl", "8f", 0.1756, 0.4306, 0.9401]], "relaxed_in": "r²SCAN+U+rVV10 (U = 2.3 eV on Co)", "starting_structure": "a calculated one from the Alexandria database"}, "ground_state": {"method": "r²SCAN+U+rVV10", "program": "dft", "energy_above_hull_meV_per_atom": 40}, "notes_on_the_results": {"notes": ["By their coarse meshes of k-points, the list's energies can be several meV off.", "The lowest orders that were compared lie within 1 meV per magnetic atom of each other, so in this method the crystal would order only below about 10 K, if at all, unless other pairs of spins couple more strongly.", "The magnetic order is undecided, since the lowest states are too close to rank with confidence. One of them has a net moment of 3.0 μB per formula unit, and the values are for another. Spins are parallel out to 5.30 Å, and opposed in all of the Co–Co pairs at 6.41 Å and in all at 7.32 Å. The spins form alternating (1 0 −1) layers, 3.8 Å apart.", "This is the lowest state found from 11 collinear starts. The list's distances and energies, per Co, are from rougher runs with fewer k-points, on the structure relaxed from parallel spins. With the full k-points, and relaxed only where that promised a gain, this state lies 0.3 meV per Co below parallel spins. Relaxing this order promised next to no gain, so its structure is the one to which the parallel start relaxed. The gap depends on the order: in r²SCAN+U+rVV10 and on the same k-points, another state, with a net moment of 3.0 μB per formula unit, has a gap that is 0.08 eV narrower. The list leaves out further states, from −0.2 up.", "The electrons with a U may settle in several states, and this is the lowest that a search found in this cell."]}}